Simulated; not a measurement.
{"formula": "CaMgSi", "space_group": "Pnma", "property": "point defect", "of": {"defect": "Li on Ca's site"}, "method": {"name": "HSE06 supercell at one k-point, with the atoms held where r²SCAN left them after a search in PBEsol, and corrected for its size", "program": "VASP 6.6.1, with our DFT code for the band gap and the permittivities, and pydefect 0.10.1 for the correction", "known_error": "Only two deep acceptors' levels were checked, which were 0.06 and 0.13 eV deeper than measured."}, "notes": ["Only the nearest neighbours are listed, so longer bonds may be left out.", "A shallow level's depth isn't the hybrid's own, since the model takes its mass and permittivity from the study in r²SCAN."], "caution": "Some of these results are doubtful; see the notes after them.", "values": {"host_band_gap_eV": 0.29, "stable_charges": [0, -1], "transition_levels": [{"charges": "0/-1", "above_valence_band_eV": 0.0, "below_conduction_band_eV": 0.29, "kind": "shallow acceptor"}]}, "structure": {"cell": {"a": 7.473, "b": 4.426, "c": 8.272}, "sites": [["Ca", "4c", 0.0189, 0.25, 0.1811], ["Mg", "4c", 0.1435, 0.25, 0.5639], ["Si", "4c", 0.271, 0.25, 0.8861]], "relaxed_in": "r²SCAN", "starting_structure": "a measured one from the Crystallography Open Database"}, "ground_state": {"method": "r²SCAN", "program": "our DFT code", "energy_above_hull_meV_per_atom": 0, "magnetic_order": "none"}, "notes_on_the_results": {"notes": ["Charges from +1 to −1 were calculated, in a supercell of 48 atoms whose images lie 11.1 Å apart. There, at one mean-value k-point, away from Γ, VASP relaxed six defect structures with PBEsol, and then, with r²SCAN, the best at each charge that the defect held. A relaxation stops, often at its first step in the second functional, once it is predicted to gain under 4 meV more in the first or 8 meV in the second, and that gain is counted. One that runs out of steps may have up to 50 meV left. The size correction (after Kumagai and Oba) uses a static permittivity of 24 to 28 by axis, from our DFT code's perturbation theory with r²SCAN. That functional gives this crystal a direct gap of only 0.18 eV, so the permittivity is a rough one, from a coarse k-mesh that avoids the points of high symmetry.", "VASP then ran HSE06 on two of the defect's structures and on the perfect cell, with the atoms held. Those are the states that were stable in r²SCAN or might become so, and the hybrid hasn't tested any other charge. The valence-band top is the perfect cell's highest level, moved by r²SCAN's step from its k-point to the true top, and the gap of 0.3 eV is HSE06's by our DFT code.", "As the Fermi level rises through the gap, the defect's charge goes from 0 to −1. (0/−1) is shallow: no deeper state of its hole was found, and a hydrogen-like model with a calculated band mass of 0.32 free-electron masses binds it by under 0.01 eV. No positive state was found to be stable in the gap.", "Counting from the valence-band top, the study from r²SCAN's energies, in the same gap, has (0/−1) shallow, under 0.01 eV from the valence-band top by a hydrogen-like model.", "At a charge of −1, it has 5 Si at 2.95 to 3.28 Å, 6 Mg at 3.28 to 3.41 Å and 2 Ca at 3.58 Å, where Ca had 5 Si at 3.08 to 3.20 Å, 6 Mg at 3.29 to 3.49 Å and 2 Ca at 3.74 Å.", "In HSE06 some of the charge is in a band at a charge of 0, so that state is left out.", "These further numbers aren't settled. A state at a charge of 0 isn't counted, since some of the charge is in a band. If it is counted, then by HSE06's own states, at 0 and −1, (0/−1) lies 0.09 eV inside the valence band. The energy of so spread a hole depends on the cell. At its one k-point, the perfect crystal's highest filled level lies 0.34 eV below the valence-band top, and the hole gains up to 0.12 eV by exchange with itself.", "The remaining notes are on the crystal's structure and ground state.", "Learned potentials relaxed some other structures of this formula and put them higher, and DFT didn't calculate them, so one may still be lower.", "In r²SCAN, a gap as narrow as this crystal's is often half the real one, or less."]}, "run_times": {"this_property": ["Our DFT code, r²SCAN single point (12 atoms, 45 k-points): 5 s on 4 vCPUs (AMD EPYC).", "Our DFT code, HSE06 single point with band energies, 3 runs (12 atoms, 54 k-points): from 68 s (bands at 2 k-points) to 87 s (bands at 4 k-points) on 16 vCPUs (AMD EPYC), summing to 3.8 min.", "Our DFT code, r²SCAN single point with band energies (12 atoms, 72 k-points, bands at 4 k-points): 8 s on 4 vCPUs (AMD EPYC).", "Our DFT code, r²SCAN DFPT permittivity and Born charges with their ground state (12 atoms, 45 k-points): 84 s on 16 vCPUs (AMD EPYC).", "Our DFT code, r²SCAN DFPT Γ-point phonons with their ground state (12 atoms, 45 k-points): 5.2 min on 16 vCPUs (AMD EPYC).", "pydefect, finite-size charge corrections, 6 runs: 2 to 3 s each on 4 vCPUs, summing to 14 s.", "Its runs, timed or not, include those on the perfect crystal, and the semilocal search for the defect's structures."]}}